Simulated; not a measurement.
{"formula": "Mn2RhS4", "space_group": "P4_122", "property": "band gap", "method": {"name": "HSE06, without phonons or spin–orbit coupling", "program": "dft", "known_error": "In our tests on 44 magnetic insulators of 3d metals, HSE06 missed the measured gap, mostly an edge of absorption, by 0.7 eV on average, and was usually too wide."}, "notes": ["Whether the gap is direct is judged in the zone of the magnetic cell, which is twice as large as the crystal's primitive cell and folds its bands.", "HSE06 can hold up moments and open a false gap in a compound that is really a metal, as many with one d electron or a mixed valence are.", "The remaining notes are on the crystal's structure and ground state.", "r²SCAN can choose the wrong magnetic order, or give one to a crystal that really has none."], "caution": "The crystal's structure or ground state is in some doubt; see the notes after the results.", "structure": {"cell": {"a": 7.167, "c": 9.957}, "sites": [["Mn", "4a", 0, 0.2474, 0], ["Mn", "4c", 0.2566, 0.2566, 0.375], ["Rh", "4b", 0.5, 0.2485, 0], ["S", "8d", 0.0177, 0.2577, 0.7586], ["S", "8d", 0.2579, 0.4747, 0.9876]], "relaxed_in": "r²SCAN", "starting_structure": "a calculated one from the Alexandria database"}, "values": {"band_gap_eV": 1.03, "gap_type": "indirect", "least_direct_gap_eV": 1.13}, "ground_state": {"method": "r²SCAN", "program": "dft", "energy_above_hull_meV_per_atom": 30, "band_gap_eV": 0.32, "magnetic_order": "antiferromagnetic", "kind_of_order_is_decided_in_this_method": false}, "notes_on_the_results": {"notes": ["The remaining notes are on the crystal's structure and ground state.", "The magnetic order is undecided, since the lowest states are too close to rank with confidence.", "In its magnetic order, a distortion shifts atoms by up to 0.10 Å, which is averaged out in the structure that is given."]}, "run_times": {"this_property": ["HSE06 single point with band energies (56 atoms, 4 k-points, bands at 7 k-points, spin-polarised): 2.3 min on 32 vCPUs (AMD EPYC)."]}}